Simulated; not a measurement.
{"formula": "Ba2Ir2Sn", "space_group": "C2/c", "property": "Bader charges", "method": {"name": "r²SCAN, with Bader's analysis of the density", "program": "our DFT code", "known_error": "In our tests on over 100 crystals, our DFT code's and VASP's mean charges of an element differed by 0.01 e in the median, and by about 0.3 e at most, in perchlorates, where our DFT code's match a calculation with all the electrons."}, "notes": ["A Bader charge is not an oxidation state: in a salt it's usually smaller, and in an alloy it also counts how the atoms share the space.", "Our own script averages the atoms' charges, and gives any maximum of the density on a bond between two like atoms of a non-metal or metalloid to those atoms.", "Electrons between the atoms, as in an electride, count as an atom's unless the density has a maximum there.", "The values leave out spin–orbit coupling."], "values": {"mean_charges_e": {"Ba": 1.19, "Ir": -1.19, "Sn": 0.0}, "mean_basin_volumes_Å3": {"Ba": 26.3, "Ir": 28.0, "Sn": 26.8}}, "structure": {"cell": {"a": 10.336, "b": 6.524, "c": 8.2, "beta": 101.9}, "sites": [["Ba", "8f", 0.144, 0.1331, 0.1384], ["Ir", "8f", 0.1463, 0.3461, 0.5071], ["Sn", "4e", 0, 0.583, 0.25]], "relaxed_in": "r²SCAN", "starting_structure": "a calculated one from the Alexandria database"}, "ground_state": {"method": "r²SCAN", "program": "our DFT code", "energy_above_hull_meV_per_atom": 98, "magnetic_order": "none"}, "notes_on_the_results": {"notes": ["The remaining notes are on the crystal's structure and ground state.", "Spin–orbit coupling takes the ground state's density of states at the Fermi level from 0.21 to 0.15 per eV per atom."]}, "run_times": {"this_property": ["Our DFT code, r²SCAN single point with Bader charges (10 atoms, 300 k-points): 15 s on 16 vCPUs (AMD EPYC)."]}}